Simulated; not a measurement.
{"material": "amorphous Tm₀.₉Ti₀.₁O₁.₅₅ on 4H-SiC", "family": "amorphous insulators on GaN and silicon carbide", "design": {"channel": "4H-SiC", "host": "Tm", "guest": "Ti", "share": 0.1, "nitrogen": 0}, "what": "one cell of amorphous Tm₀.₉Ti₀.₁O₁.₅₅", "formula": "Ti4Tm36O62", "method": "Quenched from the melt with the learned potential PET-MAD, which also gave the vibrations, and relaxed with its cell in r²SCAN (our DFT code). The gap with vibrations is from one snapshot, so its difference from the gap at rest is noisy. A gap is at Γ. It passes over one filled level for every 20 anions, and up to as many empty ones that are spread over fewer than ten atoms. The optical permittivity is from r²SCAN in VASP.", "check_against_measurements": {"summary": "Barriers for holes were compared with 18 photoemission values from three groups, mostly of simple oxides on GaN. A change of insulator within one group's values was 0.63 eV off, against 1.03 eV for predicting no change, but among the metal oxides alone it was hardly better than predicting no change. Barriers for electrons failed the same check (1.6 eV off, no better than no change), and oxynitrides, the interface's own dipole and the other properties are unchecked.", "properties": {"barrier for holes": {"bar": "missed, with an error in a change of 0.63 eV, where 0.5 was allowed and predicting no change gives 1.03", "least_change_taken_as_resolved": "0.65 eV"}}, "failed": {"barrier for electrons": "an error in a change of 1.63 eV, against a bar of 0.50 and 1.60 for predicting no change"}}, "known_limit": "Against 12 measured cases on GaN and SiC, ten of this method's conduction edges were within about 0.8 eV, as often high as low. MgO's was about 3 eV too low, and that of an oxide of Al and Ti 1.5 eV too high. So a change in the barrier for electrons between insulators was no better than predicting none. Where our DFT code holds a lanthanide's 4f shell in the core, it uses pslibrary's PAW files with an added f projector. That projector was set by agreement with VASP, so a repeat in VASP isn't wholly independent.", "caveats": ["The learned potential treated Tm as Lu. DFT has Tm with its 4f shell in the core, so the edges leave out any 4f levels.", "By our own rule, a cell is partly crystallised if its cations' strongest Bragg peak is over half a perfect crystal's. Glassy ones have 0.15 to 0.4 of it, and some lie between.", "The hybrid's gaps of these glasses can miss those of real films by about 2 eV either way. Silica's is 9.9 eV against a measured 8.9 (Afanas'ev and Stesmans, 2000), and MgO's barriers on GaN are 2.3 eV for holes and 0.1 for electrons, against a measured 1.2 and 2.8 (Supardan and colleagues, 2019)."], "quench_ps": 14.1, "partly_crystallised": false, "density_g_cm3": 8.538, "optical_permittivity_zz": 3.9, "gap_ev": {"r2scan": 3.8, "hse06": 5.078, "dielectric_dependent_pbe0": 5.903, "dielectric_dependent_pbe0_with_vibrations": 5.486}, "cations": {"Ti": {"anions_around": 5.25, "median_bond_angstrom": 1.921}, "Tm": {"anions_around": 6.389, "median_bond_angstrom": 2.236}}, "largest_force_left_ev_angstrom": 0.028, "structure_from_learned_potential": {"lattice_angstrom": [[11.197, 0.0, 0.0], [0.0, 11.197, 0.0], [0.0, 0.0, 11.197]], "sites_fractional": [["O", 0.3445, 0.296, 0.3562], ["Tm", 0.8154, 0.4474, 0.1713], ["Tm", 0.9346, 0.0942, 0.7317], ["O", 0.131, 0.3804, 0.0446], ["Tm", 0.9413, 0.3399, 0.4732], ["O", 0.0622, 0.2031, 0.8573], ["O", 0.4986, 0.3438, 0.6046], ["Tm", 0.1935, 0.0109, 0.229], ["O", 0.0824, 0.476, 0.8145], ["O", 0.3138, 0.9756, 0.7877], ["Tm", 0.1594, 0.3059, 0.7076], ["O", 0.4713, 0.6081, 0.1053], ["O", 0.3506, 0.5015, 0.9357], ["O", 0.2293, 0.5408, 0.2438], ["Tm", 0.4429, 0.9982, 0.0591], ["Tm", 0.406, 0.2, 0.5122], ["O", 0.5625, 0.0557, 0.903], ["O", 0.5661, 0.3663, 0.2194], ["Tm", 0.4947, 0.4288, 0.0516], ["O", 0.3116, 0.2697, 0.8241], ["O", 0.6802, 0.5879, 0.5476], ["Tm", 0.6462, 0.6976, 0.1216], ["O", 0.2461, 0.6951, 0.8306], ["Tm", 0.2156, 0.218, 0.9777], ["O", 0.8426, 0.0735, 0.3016], ["O", 0.0684, 0.7481, 0.9731], ["O", 0.798, 0.2127, 0.8105], ["O", 0.6282, 0.1144, 0.6235], ["O", 0.8786, 0.3096, 0.2904], ["O", 0.8012, 0.0542, 0.0498], ["Tm", 0.1593, 0.5532, 0.9665], ["Tm", 0.2045, 0.3465, 0.2211], ["Tm", 0.6961, 0.1876, 0.9742], ["O", 0.2294, 0.1833, 0.5863], ["O", 0.123, 0.959, 0.4353], ["O", 0.2102, 0.8045, 0.5949], ["O", 0.8109, 0.4648, 0.7391], ["Tm", 0.9542, 0.7729, 0.1284], ["O", 0.8312, 0.8021, 0.5054], ["Tm", 0.6814, 0.5517, 0.8614], ["Tm", 0.6759, 0.2958, 0.6838], ["O", 0.3981, 0.0469, 0.2546], ["O", 0.1099, 0.3907, 0.3928], ["O", 0.4481, 0.5445, 0.4022], ["O", 0.8263, 0.778, 0.9834], ["Tm", 0.2866, 0.4619, 0.4539], ["Ti", 0.1756, 0.7936, 0.4356], ["O", 0.7459, 0.327, 0.5106], ["Tm", 0.9399, 0.7997, 0.8246], ["Tm", 0.1635, 0.6282, 0.6749], ["Tm", 0.417, 0.6846, 0.9232], ["O", 0.1819, 0.6226, 0.4714], ["Tm", 0.3858, 0.6574, 0.2633], ["Tm", 0.9344, 0.924, 0.3857], ["O", 0.9554, 0.5769, 0.1664], ["Tm", 0.4686, 0.9159, 0.3942], ["O", 0.5818, 0.1382, 0.1378], ["O", 0.5975, 0.8864, 0.0801], ["Tm", 0.7288, 0.1468, 0.4382], ["Tm", 0.9367, 0.3479, 0.8629], ["O", 0.7466, 0.6974, 0.7325], ["O", 0.5566, 0.2123, 0.3867], ["O", 0.5644, 0.7915, 0.5241], ["O", 0.039, 0.7588, 0.3401], ["Tm", 0.2096, 0.9936, 0.6279], ["Tm", 0.2051, 0.8835, 0.9133], ["O", 0.544, 0.7692, 0.2816], ["O", 0.7941, 0.8097, 0.2411], ["Ti", 0.4784, 0.2245, 0.2386], ["O", 0.2998, 0.8207, 0.3332], ["Tm", 0.049, 0.5693, 0.3346], ["Tm", 0.4129, 0.4182, 0.7646], ["Tm", 0.7057, 0.9783, 0.2023], ["Ti", 0.5951, 0.7, 0.6544], ["Tm", 0.6051, 0.4352, 0.4064], ["Tm", 0.6985, 0.7223, 0.3925], ["O", 0.9748, 0.6678, 0.6898], ["O", 0.2462, 0.0357, 0.0379], ["O", 0.0195, 0.9477, 0.1895], ["O", 0.6527, 0.9725, 0.3991], ["Tm", 0.9311, 0.1623, 0.1616], ["O", 0.9789, 0.2759, 0.6495], ["O", 0.3677, 0.2823, 0.112], ["Tm", 0.7263, 0.9284, 0.6018], ["O", 0.5826, 0.3723, 0.8664], ["O", 0.8683, 0.0522, 0.5472], ["O", 0.0639, 0.9449, 0.7722], ["O", 0.6893, 0.5143, 0.0422], ["Ti", 0.8443, 0.5888, 0.6255], ["O", 0.3978, 0.0106, 0.5487], ["O", 0.8169, 0.9421, 0.7734], ["O", 0.3545, 0.8286, 0.024], ["O", 0.706, 0.5579, 0.2926], ["Tm", 0.6829, 0.8861, 0.9068], ["O", 0.2639, 0.4604, 0.6425], ["O", 0.9216, 0.5287, 0.4916], ["Tm", 0.4836, 0.0207, 0.7317], ["O", 0.6033, 0.71, 0.931], ["O", 0.1199, 0.1788, 0.1932], ["O", 0.5076, 0.5968, 0.746], ["O", 0.5802, 0.8605, 0.7355], ["O", 0.8492, 0.3055, 0.0355]]}, "structure_after_r2scan": {"lattice_angstrom": [[11.231, -0.218, -0.029], [-0.218, 11.29, 0.215], [-0.029, 0.215, 11.151]], "sites_fractional": [["O", 0.3509, 0.2938, 0.3612], ["Tm", 0.8001, 0.4454, 0.177], ["Tm", 0.929, 0.1006, 0.7357], ["O", 0.118, 0.3638, 0.0508], ["Tm", 0.9437, 0.3409, 0.4831], ["O", 0.0584, 0.1997, 0.867], ["O", 0.4906, 0.3599, 0.5955], ["Tm", 0.1987, 0.0037, 0.2337], ["O", 0.0842, 0.4776, 0.8254], ["O", 0.3044, 0.96, 0.7841], ["Tm", 0.1664, 0.2958, 0.7151], ["O", 0.4675, 0.6076, 0.1105], ["O", 0.3509, 0.4986, 0.9375], ["O", 0.2147, 0.5434, 0.1953], ["Tm", 0.4458, 0.9931, 0.0625], ["Tm", 0.4194, 0.1911, 0.5201], ["O", 0.5572, 0.0529, 0.9048], ["O", 0.5849, 0.3602, 0.2146], ["Tm", 0.4962, 0.4325, 0.0579], ["O", 0.3138, 0.2669, 0.8347], ["O", 0.6863, 0.5937, 0.5518], ["Tm", 0.6417, 0.6982, 0.1251], ["O", 0.2429, 0.694, 0.8421], ["Tm", 0.2135, 0.2117, 0.988], ["O", 0.8604, 0.068, 0.2895], ["O", 0.0571, 0.7439, 0.9642], ["O", 0.7922, 0.2153, 0.8079], ["O", 0.5906, 0.131, 0.6296], ["O", 0.871, 0.3009, 0.2958], ["O", 0.8037, 0.0668, 0.0462], ["Tm", 0.1609, 0.5448, 0.9904], ["Tm", 0.2092, 0.3416, 0.2272], ["Tm", 0.6895, 0.1934, 0.9721], ["O", 0.2366, 0.1784, 0.5952], ["O", 0.126, 0.9537, 0.4292], ["O", 0.1995, 0.7897, 0.593], ["O", 0.8125, 0.4665, 0.7428], ["Tm", 0.9494, 0.7635, 0.1206], ["O", 0.8252, 0.8253, 0.5018], ["Tm", 0.6853, 0.5551, 0.8638], ["Tm", 0.6715, 0.2974, 0.678], ["O", 0.4023, 0.0524, 0.2562], ["O", 0.1185, 0.3905, 0.395], ["O", 0.446, 0.5376, 0.3861], ["O", 0.8222, 0.7828, 0.9803], ["Tm", 0.3009, 0.4486, 0.47], ["Ti", 0.1781, 0.7851, 0.4327], ["O", 0.7464, 0.3348, 0.507], ["Tm", 0.9316, 0.8012, 0.8136], ["Tm", 0.1602, 0.619, 0.6953], ["Tm", 0.4159, 0.6842, 0.9265], ["O", 0.2204, 0.6208, 0.4311], ["Tm", 0.3711, 0.6612, 0.262], ["Tm", 0.9423, 0.9133, 0.3695], ["O", 0.9494, 0.5711, 0.1675], ["Tm", 0.4701, 0.9147, 0.3942], ["O", 0.5856, 0.1355, 0.1405], ["O", 0.5994, 0.8854, 0.0802], ["Tm", 0.7443, 0.1671, 0.4044], ["Tm", 0.9398, 0.3498, 0.8633], ["O", 0.7548, 0.6999, 0.7348], ["O", 0.5598, 0.218, 0.3883], ["O", 0.5699, 0.796, 0.5235], ["O", 0.0356, 0.7449, 0.3548], ["Tm", 0.2029, 0.9831, 0.6224], ["Tm", 0.2007, 0.8773, 0.9216], ["O", 0.5399, 0.77, 0.286], ["O", 0.7968, 0.8111, 0.2411], ["Ti", 0.4801, 0.2174, 0.2408], ["O", 0.2979, 0.8315, 0.3232], ["Tm", 0.0601, 0.5633, 0.326], ["Tm", 0.4165, 0.4191, 0.7709], ["Tm", 0.7116, 0.9792, 0.1983], ["Ti", 0.604, 0.7057, 0.658], ["Tm", 0.5977, 0.4321, 0.4029], ["Tm", 0.6967, 0.7234, 0.3945], ["O", 0.976, 0.668, 0.6891], ["O", 0.2521, 0.0307, 0.0401], ["O", 0.0352, 0.9226, 0.1838], ["O", 0.6513, 0.9918, 0.3917], ["Tm", 0.9358, 0.1793, 0.1512], ["O", 0.9839, 0.2863, 0.66], ["O", 0.3692, 0.2843, 0.1197], ["Tm", 0.7194, 0.9475, 0.5886], ["O", 0.5836, 0.3756, 0.8708], ["O", 0.849, 0.0943, 0.5507], ["O", 0.0574, 0.9492, 0.7624], ["O", 0.6848, 0.5227, 0.0468], ["Ti", 0.8478, 0.5856, 0.6254], ["O", 0.392, 0.9988, 0.5468], ["O", 0.8117, 0.9476, 0.7654], ["O", 0.3529, 0.8226, 0.0291], ["O", 0.7038, 0.5625, 0.2946], ["Tm", 0.6826, 0.8896, 0.9051], ["O", 0.2612, 0.4616, 0.6542], ["O", 0.933, 0.5271, 0.4971], ["Tm", 0.4756, 0.0091, 0.7353], ["O", 0.6029, 0.7109, 0.9299], ["O", 0.1246, 0.1718, 0.1962], ["O", 0.5128, 0.5979, 0.7469], ["O", 0.5827, 0.8613, 0.7333], ["O", 0.8403, 0.3159, 0.0348]]}, "run_times": ["r²SCAN and HSE06 on the channel's crystal in our DFT code (8 atoms): 8 s on 16 vCPUs (Intel Xeon).", "melt, quench and vibrations of the glass with PET-MAD, 6 runs (102 atoms): 2,441 to 3,265 s each on 4 vCPUs (AMD EPYC).", "r²SCAN relaxation of the glass in our DFT code, 6 runs (102 atoms): 135 to 993 s each on 16 vCPUs (AMD EPYC, Intel Xeon).", "levels of the glass in our DFT code, once with HSE06 and twice with dielectric-dependent PBE0, 6 runs (102 atoms): 240 to 572 s each on 16 vCPUs (AMD EPYC, Intel Xeon).", "melt and quench of the insulator on the channel with PET-MAD, 10 runs (272 atoms): 594 to 1,373 s each on 16 vCPUs (AMD EPYC, Intel Xeon).", "r²SCAN relaxation of the stack in our DFT code, 10 runs (368 atoms): 253 to 580 s each on 16 vCPUs (Intel Xeon)."]}